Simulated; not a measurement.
{"formula": "RhZnGe", "space_group": "P4/nmm", "property": "orbital make-up of the electronic states", "method": {"name": "r²SCAN, with Löwdin's projections of the states", "program": "our DFT code", "known_error": "In our tests on 61 crystals, our DFT code and VASP agreed within 0.05 eV on a centre and 1 point on a share nine times in ten, but another choice of orbitals often changes a share by 10 to 60% of itself, and typically moves a centre by 0.1 eV, or by 0.3 for an early metal's d and 0.7 for a metal's p."}, "notes": ["Our DFT code projects the states on free atoms' orbitals, made orthogonal by Löwdin's method, and our own script averages over energy, so counts and shares are approximate.", "A shell's centre is the mean energy of the middle 80% of its filled states, over all its element's atoms, and its marks are the means around their 10% and 90% points. Its count includes its share of the bonds, so a formally empty shell has one too.", "In our tests against measurement (in arXiv:1505.05245 and arXiv:2007.11150), r²SCAN put the d states of Zn and Cd 1.6 to 3.2 eV too high.", "Energies are from the Fermi level, and states are counted down to −12 eV, or −17 for Zn 3d, Ge 4s and Ge 4p. A shell may have gaps between its marks, so its centre is a mean and needn't be a level. Weight in a distant band can pull a mark far out, and the centre too.", "Densities of states are of both spins, and are converged to about 5%, except beside narrow peaks and in dips. Those at the Fermi level are averaged over about 0.1 eV, so beside a steep edge they take in its tail.", "The rest of the states lies in shells that aren't named, such as most elements' outer s, or in no orbital, as between the atoms. Most metals' empty p shells aren't projected on, so their neighbours' counts and shares take in part of that weight."], "structure": {"origin_choice": 2, "cell": {"a": 3.435, "c": 7.519}, "sites": [["Rh", "2c", 0.25, 0.25, 0.2754], ["Zn", "2a", 0.75, 0.25, 0], ["Ge", "2c", 0.25, 0.25, 0.6157]], "relaxed_in": "r²SCAN", "starting_structure": "a calculated one from the Alexandria database"}, "values": {"filled_shells": {"Rh 4d": {"electrons_per_atom": 8.5, "centre_eV": -2.75, "lower_mark_eV": -5.3, "upper_mark_eV": -1.0}, "Zn 3d": {"electrons_per_atom": 10.0, "centre_eV": -7.4, "lower_mark_eV": -8.1, "upper_mark_eV": -6.8}, "Ge 4s": {"electrons_per_atom": 1.5, "centre_eV": -8.71, "lower_mark_eV": -11.3, "upper_mark_eV": -3.3}, "Ge 4p": {"electrons_per_atom": 2.6, "centre_eV": -3.76, "lower_mark_eV": -8.2, "upper_mark_eV": -0.8}}, "states_at_the_fermi_level_per_eV_per_atom": 0.33, "mean_states_per_eV_per_atom_in_ranges_from_the_fermi_level": {"−1.5 to 0 eV": 0.54, "−0.3 to 0 eV": 0.39, "0 to 0.3 eV": 0.32, "0 to 1.5 eV": 0.31}, "shares_at_the_fermi_level_percent": {"Rh 4d": 45, "Ge 4p": 27, "Ge 4s": 7, "Zn 3d": 1, "the rest": 20}, "states_at_the_fermi_level_per_eV_per_atom_of_its_element": {"Rh 4d": 0.45, "Zn 3d": 0.006, "Ge 4s": 0.075, "Ge 4p": 0.27}}, "ground_state": {"method": "r²SCAN", "program": "our DFT code", "energy_above_hull_meV_per_atom": 121, "magnetic_order": "none"}, "notes_on_the_results": {"notes": ["Within 1.5 eV of the Fermi level the density of states, per eV and atom and averaged over about 0.1 eV, is highest (0.98) at −0.75 eV. It stays above half of that from −0.97 to −0.33 eV. Within 1.5 eV of the Fermi level it is lowest (0.25) at the upper end of that range."]}, "run_times": {"this_property": ["Our DFT code, r²SCAN single point with density of states (6 atoms, 500 k-points, 3,249-point k-mesh for the density of states): 22 s on 4 vCPUs (AMD EPYC)."]}}